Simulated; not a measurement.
{"series": "On amorphous Al₂O₃ with 7.2 F per nm², one Al atom takes one CH₃ after another", "what_changes": "their number", "about": "These values are gathered from the members' own records, and the series may have further members that aren't given here. A pair of members is compared in the methods that have both. The methods disagree on it if two put it in opposite orders, each by more than any stated margin, and it's otherwise too close to tell if one is within that margin. Signs are counted likewise. A percentage is null where the mean size is within the margin. Agreement between methods doesn't show that they're right.", "quantities": [{"quantity": "the energy to take up the last ligand from its acid, in eV", "methods_and_checks": ["A model of a step in thermal atomic layer etching. Materials and reagents are varied systematically, so this pair needn't be a known or workable etch. Each value is the energy of its equation's right side less the left, so a large positive one is a very unfavourable step. What isn't in square brackets is a gas. Each gas is the one written molecule, though some would condense or form dimers, as those of Al and Ga do strongly. Plane-wave PAW DFT, with no zero-point terms. Learned potentials proposed the structures, r²SCAN+rVV10 converged them, and any other method is a single point on those. RPBE has no dispersion term, so can put a state that dispersion binds, as it does a large adsorbed molecule, far too high. This sort missed our check against the temperatures at which chlorosilanes and TiCl₄ begin to etch fluoride powders, which tests only an order. Over 17 cases, the energy of an atom's whole removal from one flat face in r²SCAN+rVV10 put 28 of 38 like pairs (74%) in the measured order, where the mark was 75% and chance gives 50%. Those cases rest on seven slabs, and no other ligand or sort of surface was tested. With two or more ligands on the atom, one search alone can miss a far lower form. "], "members": [{"member": "1", "note": "[surface] + CH₄ → [Al with 1 CH₃] + HF. With 1 CH₃, the Al atom has moved 2.9 Å from its site. The whole face can rebuild to a lower form. Its own record lists a doubt.", "r²SCAN+rVV10": 1.82, "HSE06-D3(BJ)": 1.71, "rev-vdW-DF2": 1.55, "RPBE": 1.37, "ωB97M-V": 1.63}, {"member": "2", "note": "[Al with 1 CH₃] + CH₄ → [Al with 2 CH₃] + HF. With 1 CH₃, the Al atom has moved 2.9 Å from its site. With 2 CH₃, the Al atom has moved 2.7 Å from its site. By a learned potential, the surface with 2 CH₃ on its Al atom and 2 F fewer is metastable by about 0.2 eV. The whole face can rebuild to a lower form. Its own record lists a doubt.", "r²SCAN+rVV10": 2.42, "HSE06-D3(BJ)": 2.22, "rev-vdW-DF2": 2.39, "RPBE": 2.61, "ωB97M-V": 2.35}, {"member": "3", "note": "[Al with 2 CH₃] + CH₄ → [Al with 3 CH₃] + HF. With 2 CH₃, the Al atom has moved 2.7 Å from its site. With 3 CH₃, the Al atom has moved 2.8 Å from its site. By a learned potential, the surface with 3 CH₃ on its Al atom and 3 F fewer is metastable by about 1.4 eV. The whole face can rebuild to a lower form. Its own record lists a doubt.", "r²SCAN+rVV10": 3.09, "HSE06-D3(BJ)": 2.9, "rev-vdW-DF2": 2.94, "RPBE": 3.01, "ωB97M-V": 3.01}], "agreement": {"margin": 0.03, "all methods but RPBE": {"on_each_member's_sign": {"agree": 3, "disagree": 0}, "on_each_pair's_order": {"agree": 3, "disagree": 0}}, "all methods": {"on_each_member's_sign": {"agree": 3, "disagree": 0}, "on_each_pair's_order": {"agree": 3, "disagree": 0}}, "HSE06-D3(BJ) against r²SCAN+rVV10": {"on_each_member's_sign": {"agree": 3, "disagree": 0}, "on_each_pair's_order": {"agree": 3, "disagree": 0}, "mean_difference": -0.167, "mean_absolute_difference_as_percent_of_the_mean_size": 6.8, "mean_absolute_difference_in_changes_between_members_as_percent_of_their_mean_size": 7.1}, "rev-vdW-DF2 against r²SCAN+rVV10": {"on_each_member's_sign": {"agree": 3, "disagree": 0}, "on_each_pair's_order": {"agree": 3, "disagree": 0}, "mean_difference": -0.15, "mean_absolute_difference_as_percent_of_the_mean_size": 6.1, "mean_absolute_difference_in_changes_between_members_as_percent_of_their_mean_size": 18.9}, "ωB97M-V against r²SCAN+rVV10": {"on_each_member's_sign": {"agree": 3, "disagree": 0}, "on_each_pair's_order": {"agree": 3, "disagree": 0}, "mean_difference": -0.113, "mean_absolute_difference_as_percent_of_the_mean_size": 4.6, "mean_absolute_difference_in_changes_between_members_as_percent_of_their_mean_size": 9.4}, "RPBE against r²SCAN+rVV10": {"on_each_member's_sign": {"agree": 3, "disagree": 0}, "on_each_pair's_order": {"agree": 3, "disagree": 0}, "mean_difference": -0.113, "mean_absolute_difference_as_percent_of_the_mean_size": 9.8, "mean_absolute_difference_in_changes_between_members_as_percent_of_their_mean_size": 50.4}}}, {"quantity": "the energy for the atom to leave with its ligands, in eV", "methods_and_checks": ["A model of a step in thermal atomic layer etching. Materials and reagents are varied systematically, so this pair needn't be a known or workable etch. Each value is the energy of its equation's right side less the left, so a large positive one is a very unfavourable step. What isn't in square brackets is a gas. Each gas is the one written molecule, though some would condense or form dimers, as those of Al and Ga do strongly. Plane-wave PAW DFT, with no zero-point terms. Learned potentials proposed the structures, r²SCAN+rVV10 converged them, and any other method is a single point on those. RPBE has no dispersion term, so can put a state that dispersion binds, as it does a large adsorbed molecule, far too high. This sort missed our check against the temperatures at which chlorosilanes and TiCl₄ begin to etch fluoride powders, which tests only an order. Over 17 cases, the energy of an atom's whole removal from one flat face in r²SCAN+rVV10 put 28 of 38 like pairs (74%) in the measured order, where the mark was 75% and chance gives 50%. Those cases rest on seven slabs, and no other ligand or sort of surface was tested. With two or more ligands on the atom, one search alone can miss a far lower form. "], "members": [{"member": "1", "note": "[Al with 1 CH₃] → [vacancy] + AlF₂(CH₃). With 1 CH₃, the Al atom has moved 2.9 Å from its site. The whole face can rebuild to a lower form. Its own record lists a doubt.", "r²SCAN+rVV10": 3.27, "HSE06-D3(BJ)": 3.14, "rev-vdW-DF2": 2.88, "RPBE": 2.01, "ωB97M-V": 3.22}, {"member": "2", "note": "[Al with 2 CH₃] → [vacancy] + AlF(CH₃)₂. With 2 CH₃, the Al atom has moved 2.7 Å from its site. By a learned potential, the surface with 2 CH₃ on its Al atom and 2 F fewer is metastable by about 0.2 eV. The whole face can rebuild to a lower form. Its own record lists a doubt.", "r²SCAN+rVV10": 2.88, "HSE06-D3(BJ)": 2.82, "rev-vdW-DF2": 2.44, "RPBE": 1.32, "ωB97M-V": 2.85}, {"member": "3", "note": "[Al with 3 CH₃] → [vacancy] + Al(CH₃)₃. With 3 CH₃, the Al atom has moved 2.8 Å from its site. By a learned potential, the surface with 3 CH₃ on its Al atom and 3 F fewer is metastable by about 1.4 eV. The whole face can rebuild to a lower form. Its own record lists a doubt.", "r²SCAN+rVV10": 1.96, "HSE06-D3(BJ)": 1.96, "rev-vdW-DF2": 1.61, "RPBE": 0.37, "ωB97M-V": 1.95}], "agreement": {"margin": 0.03, "all methods but RPBE": {"on_each_member's_sign": {"agree": 3, "disagree": 0}, "on_each_pair's_order": {"agree": 3, "disagree": 0}}, "all methods": {"on_each_member's_sign": {"agree": 3, "disagree": 0}, "on_each_pair's_order": {"agree": 3, "disagree": 0}}, "HSE06-D3(BJ) against r²SCAN+rVV10": {"on_each_member's_sign": {"agree": 3, "disagree": 0}, "on_each_pair's_order": {"agree": 3, "disagree": 0}, "mean_difference": -0.0633, "mean_absolute_difference_as_percent_of_the_mean_size": 2.3, "mean_absolute_difference_in_changes_between_members_as_percent_of_their_mean_size": 9.9}, "rev-vdW-DF2 against r²SCAN+rVV10": {"on_each_member's_sign": {"agree": 3, "disagree": 0}, "on_each_pair's_order": {"agree": 3, "disagree": 0}, "mean_difference": -0.393, "mean_absolute_difference_as_percent_of_the_mean_size": 14.5, "mean_absolute_difference_in_changes_between_members_as_percent_of_their_mean_size": 6.9}, "ωB97M-V against r²SCAN+rVV10": {"on_each_member's_sign": {"agree": 3, "disagree": 0}, "on_each_pair's_order": {"agree": 3, "disagree": 0}, "mean_difference": -0.03, "mean_absolute_difference_as_percent_of_the_mean_size": 1.1, "mean_absolute_difference_in_changes_between_members_as_percent_of_their_mean_size": 3.1}, "RPBE against r²SCAN+rVV10": {"on_each_member's_sign": {"agree": 3, "disagree": 0}, "on_each_pair's_order": {"agree": 3, "disagree": 0}, "mean_difference": -1.47, "mean_absolute_difference_as_percent_of_the_mean_size": 54.4, "mean_absolute_difference_in_changes_between_members_as_percent_of_their_mean_size": 25.2}}}, {"quantity": "the energy of the whole removal from this site, in eV", "methods_and_checks": ["A model of a step in thermal atomic layer etching. Materials and reagents are varied systematically, so this pair needn't be a known or workable etch. Each value is the energy of its equation's right side less the left, so a large positive one is a very unfavourable step. What isn't in square brackets is a gas. Each gas is the one written molecule, though some would condense or form dimers, as those of Al and Ga do strongly. Plane-wave PAW DFT, with no zero-point terms. Learned potentials proposed the structures, r²SCAN+rVV10 converged them, and any other method is a single point on those. RPBE has no dispersion term, so can put a state that dispersion binds, as it does a large adsorbed molecule, far too high. This sort missed our check against the temperatures at which chlorosilanes and TiCl₄ begin to etch fluoride powders, which tests only an order. Over 17 cases, the energy of an atom's whole removal from one flat face in r²SCAN+rVV10 put 28 of 38 like pairs (74%) in the measured order, where the mark was 75% and chance gives 50%. Those cases rest on seven slabs, and no other ligand or sort of surface was tested. With two or more ligands on the atom, one search alone can miss a far lower form. "], "members": [{"member": "1", "note": "[surface] + CH₄ → [vacancy] + AlF₂(CH₃) + HF. The whole face can rebuild to a lower form. Its own record lists a doubt.", "r²SCAN+rVV10": 5.09, "HSE06-D3(BJ)": 4.84, "rev-vdW-DF2": 4.43, "RPBE": 3.38, "ωB97M-V": 4.85}, {"member": "2", "note": "[surface] + 2 CH₄ → [vacancy] + AlF(CH₃)₂ + 2 HF. The whole face can rebuild to a lower form. Its own record lists a doubt.", "r²SCAN+rVV10": 7.12, "HSE06-D3(BJ)": 6.75, "rev-vdW-DF2": 6.39, "RPBE": 5.3, "ωB97M-V": 6.83}, {"member": "3", "note": "[surface] + 3 CH₄ → [vacancy] + Al(CH₃)₃ + 3 HF. The whole face can rebuild to a lower form. Its own record lists a doubt.", "r²SCAN+rVV10": 9.29, "HSE06-D3(BJ)": 8.79, "rev-vdW-DF2": 8.49, "RPBE": 7.36, "ωB97M-V": 8.94}], "agreement": {"margin": 0.03, "all methods but RPBE": {"on_each_member's_sign": {"agree": 3, "disagree": 0}, "on_each_pair's_order": {"agree": 3, "disagree": 0}}, "all methods": {"on_each_member's_sign": {"agree": 3, "disagree": 0}, "on_each_pair's_order": {"agree": 3, "disagree": 0}}, "HSE06-D3(BJ) against r²SCAN+rVV10": {"on_each_member's_sign": {"agree": 3, "disagree": 0}, "on_each_pair's_order": {"agree": 3, "disagree": 0}, "mean_difference": -0.373, "mean_absolute_difference_as_percent_of_the_mean_size": 5.2, "mean_absolute_difference_in_changes_between_members_as_percent_of_their_mean_size": 6.0}, "rev-vdW-DF2 against r²SCAN+rVV10": {"on_each_member's_sign": {"agree": 3, "disagree": 0}, "on_each_pair's_order": {"agree": 3, "disagree": 0}, "mean_difference": -0.73, "mean_absolute_difference_as_percent_of_the_mean_size": 10.2, "mean_absolute_difference_in_changes_between_members_as_percent_of_their_mean_size": 3.3}, "ωB97M-V against r²SCAN+rVV10": {"on_each_member's_sign": {"agree": 3, "disagree": 0}, "on_each_pair's_order": {"agree": 3, "disagree": 0}, "mean_difference": -0.293, "mean_absolute_difference_as_percent_of_the_mean_size": 4.1, "mean_absolute_difference_in_changes_between_members_as_percent_of_their_mean_size": 2.6}, "RPBE against r²SCAN+rVV10": {"on_each_member's_sign": {"agree": 3, "disagree": 0}, "on_each_pair's_order": {"agree": 3, "disagree": 0}, "mean_difference": -1.82, "mean_absolute_difference_as_percent_of_the_mean_size": 25.4, "mean_absolute_difference_in_changes_between_members_as_percent_of_their_mean_size": 5.2}}}, {"quantity": "the energy to take up the last ligand from another reagent, in eV", "methods_and_checks": ["A model of a step in thermal atomic layer etching. Materials and reagents are varied systematically, so this pair needn't be a known or workable etch. Each value is the energy of its equation's right side less the left, so a large positive one is a very unfavourable step. What isn't in square brackets is a gas. Each gas is the one written molecule, though some would condense or form dimers, as those of Al and Ga do strongly. Plane-wave PAW DFT, with no zero-point terms. Learned potentials proposed the structures, r²SCAN+rVV10 converged them, and any other method is a single point on those. RPBE has no dispersion term, so can put a state that dispersion binds, as it does a large adsorbed molecule, far too high. This sort missed our check against the temperatures at which chlorosilanes and TiCl₄ begin to etch fluoride powders, which tests only an order. Over 17 cases, the energy of an atom's whole removal from one flat face in r²SCAN+rVV10 put 28 of 38 like pairs (74%) in the measured order, where the mark was 75% and chance gives 50%. Those cases rest on seven slabs, and no other ligand or sort of surface was tested. With two or more ligands on the atom, one search alone can miss a far lower form. "], "members": [{"member": "1", "note": "[surface] + Al(CH₃)₃ → [Al with 1 CH₃] + AlF(CH₃)₂. With 1 CH₃, the Al atom has moved 2.9 Å from its site. The whole face can rebuild to a lower form. Its own record lists a doubt.", "r²SCAN+rVV10": -0.35, "HSE06-D3(BJ)": -0.33, "rev-vdW-DF2": -0.55, "RPBE": -0.69, "ωB97M-V": -0.49}, {"member": "2", "note": "[Al with 1 CH₃] + Al(CH₃)₃ → [Al with 2 CH₃] + AlF(CH₃)₂. With 1 CH₃, the Al atom has moved 2.9 Å from its site. With 2 CH₃, the Al atom has moved 2.7 Å from its site. By a learned potential, the surface with 2 CH₃ on its Al atom and 2 F fewer is metastable by about 0.2 eV. The whole face can rebuild to a lower form. Its own record lists a doubt.", "r²SCAN+rVV10": 0.25, "HSE06-D3(BJ)": 0.18, "rev-vdW-DF2": 0.29, "RPBE": 0.55, "ωB97M-V": 0.24}, {"member": "3", "note": "[Al with 2 CH₃] + Al(CH₃)₃ → [Al with 3 CH₃] + AlF(CH₃)₂. With 2 CH₃, the Al atom has moved 2.7 Å from its site. With 3 CH₃, the Al atom has moved 2.8 Å from its site. By a learned potential, the surface with 3 CH₃ on its Al atom and 3 F fewer is metastable by about 1.4 eV. The whole face can rebuild to a lower form. Its own record lists a doubt.", "r²SCAN+rVV10": 0.92, "HSE06-D3(BJ)": 0.86, "rev-vdW-DF2": 0.83, "RPBE": 0.95, "ωB97M-V": 0.9}], "agreement": {"margin": 0.03, "all methods but RPBE": {"on_each_member's_sign": {"agree": 3, "disagree": 0}, "on_each_pair's_order": {"agree": 3, "disagree": 0}}, "all methods": {"on_each_member's_sign": {"agree": 3, "disagree": 0}, "on_each_pair's_order": {"agree": 3, "disagree": 0}}, "HSE06-D3(BJ) against r²SCAN+rVV10": {"on_each_member's_sign": {"agree": 3, "disagree": 0}, "on_each_pair's_order": {"agree": 3, "disagree": 0}, "mean_difference": -0.0367, "mean_absolute_difference_as_percent_of_the_mean_size": 9.9, "mean_absolute_difference_in_changes_between_members_as_percent_of_their_mean_size": 7.1}, "rev-vdW-DF2 against r²SCAN+rVV10": {"on_each_member's_sign": {"agree": 3, "disagree": 0}, "on_each_pair's_order": {"agree": 3, "disagree": 0}, "mean_difference": -0.0833, "mean_absolute_difference_as_percent_of_the_mean_size": 21.7, "mean_absolute_difference_in_changes_between_members_as_percent_of_their_mean_size": 18.9}, "ωB97M-V against r²SCAN+rVV10": {"on_each_member's_sign": {"agree": 3, "disagree": 0}, "on_each_pair's_order": {"agree": 3, "disagree": 0}, "mean_difference": -0.0567, "mean_absolute_difference_as_percent_of_the_mean_size": 11.2, "mean_absolute_difference_in_changes_between_members_as_percent_of_their_mean_size": 10.2}, "RPBE against r²SCAN+rVV10": {"on_each_member's_sign": {"agree": 3, "disagree": 0}, "on_each_pair's_order": {"agree": 3, "disagree": 0}, "mean_difference": -0.00333, "mean_absolute_difference_as_percent_of_the_mean_size": 44.1, "mean_absolute_difference_in_changes_between_members_as_percent_of_their_mean_size": 50.4}}}, {"quantity": "the energy of the whole removal from this site by that reagent, in eV", "methods_and_checks": ["A model of a step in thermal atomic layer etching. Materials and reagents are varied systematically, so this pair needn't be a known or workable etch. Each value is the energy of its equation's right side less the left, so a large positive one is a very unfavourable step. What isn't in square brackets is a gas. Each gas is the one written molecule, though some would condense or form dimers, as those of Al and Ga do strongly. Plane-wave PAW DFT, with no zero-point terms. Learned potentials proposed the structures, r²SCAN+rVV10 converged them, and any other method is a single point on those. RPBE has no dispersion term, so can put a state that dispersion binds, as it does a large adsorbed molecule, far too high. This sort missed our check against the temperatures at which chlorosilanes and TiCl₄ begin to etch fluoride powders, which tests only an order. Over 17 cases, the energy of an atom's whole removal from one flat face in r²SCAN+rVV10 put 28 of 38 like pairs (74%) in the measured order, where the mark was 75% and chance gives 50%. Those cases rest on seven slabs, and no other ligand or sort of surface was tested. With two or more ligands on the atom, one search alone can miss a far lower form. "], "members": [{"member": "1", "note": "[surface] + Al(CH₃)₃ → [vacancy] + AlF₂(CH₃) + AlF(CH₃)₂. The whole face can rebuild to a lower form. Its own record lists a doubt.", "r²SCAN+rVV10": 2.92, "HSE06-D3(BJ)": 2.8, "rev-vdW-DF2": 2.33, "RPBE": 1.32, "ωB97M-V": 2.73}, {"member": "2", "note": "[surface] + 2 Al(CH₃)₃ → [vacancy] + 3 AlF(CH₃)₂. The whole face can rebuild to a lower form. Its own record lists a doubt.", "r²SCAN+rVV10": 2.78, "HSE06-D3(BJ)": 2.67, "rev-vdW-DF2": 2.18, "RPBE": 1.18, "ωB97M-V": 2.6}, {"member": "3", "note": "[surface] + 2 Al(CH₃)₃ → [vacancy] + 3 AlF(CH₃)₂. The whole face can rebuild to a lower form. Its own record lists a doubt.", "r²SCAN+rVV10": 2.78, "HSE06-D3(BJ)": 2.67, "rev-vdW-DF2": 2.18, "RPBE": 1.18, "ωB97M-V": 2.6}], "agreement": {"margin": 0.03, "all methods but RPBE": {"on_each_member's_sign": {"agree": 3, "disagree": 0}, "on_each_pair's_order": {"agree": 2, "disagree": 0, "too_close_to_tell": 1}}, "all methods": {"on_each_member's_sign": {"agree": 3, "disagree": 0}, "on_each_pair's_order": {"agree": 2, "disagree": 0, "too_close_to_tell": 1}}, "HSE06-D3(BJ) against r²SCAN+rVV10": {"on_each_member's_sign": {"agree": 3, "disagree": 0}, "on_each_pair's_order": {"agree": 2, "disagree": 0, "too_close_to_tell": 1}, "mean_difference": -0.113, "mean_absolute_difference_as_percent_of_the_mean_size": 4.0, "mean_absolute_difference_in_changes_between_members_as_percent_of_their_mean_size": 7.1}, "rev-vdW-DF2 against r²SCAN+rVV10": {"on_each_member's_sign": {"agree": 3, "disagree": 0}, "on_each_pair's_order": {"agree": 2, "disagree": 0, "too_close_to_tell": 1}, "mean_difference": -0.597, "mean_absolute_difference_as_percent_of_the_mean_size": 21.1, "mean_absolute_difference_in_changes_between_members_as_percent_of_their_mean_size": 7.1}, "ωB97M-V against r²SCAN+rVV10": {"on_each_member's_sign": {"agree": 3, "disagree": 0}, "on_each_pair's_order": {"agree": 2, "disagree": 0, "too_close_to_tell": 1}, "mean_difference": -0.183, "mean_absolute_difference_as_percent_of_the_mean_size": 6.5, "mean_absolute_difference_in_changes_between_members_as_percent_of_their_mean_size": 7.1}, "RPBE against r²SCAN+rVV10": {"on_each_member's_sign": {"agree": 3, "disagree": 0}, "on_each_pair's_order": {"agree": 2, "disagree": 0, "too_close_to_tell": 1}, "mean_difference": -1.6, "mean_absolute_difference_as_percent_of_the_mean_size": 56.6, "mean_absolute_difference_in_changes_between_members_as_percent_of_their_mean_size": 0.0}}}]}